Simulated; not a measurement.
{"formula": "MgPdAl", "space_group": "Imma", "property": "relaxed structure and formation energy", "method": {"name": "r²SCAN", "program": "dft", "known_error": "On alloys and other crystals with few anions or none in our tests, it missed measured formation enthalpies by 0.05 eV per atom and volumes by 1.5% on average. Its competing phases and elements may have used one too. Put on one zero, their energies agreed within 0.13 meV per atom in nine of ten, but about one magnetic run in fifty ended in another state."}, "notes": ["A learned potential took the relaxation's first steps, and DFT finished it. No distortion of lower symmetry was looked for, except any that an order of spins or orbitals brings, so the crystal may be unstable against one.", "The hull is built from a list of measured and predicted phases of these elements, in the same method. Most of those were relaxed by a learned potential and then loosely by DFT, which in a few left the potential's cell as it was.", "In our tests the cohesive energies of 22 transition metals missed by 0.4 eV per atom on average, and a compound carries its elements' errors in proportion.", "The states at the Fermi level are averaged over about 0.1 eV.", "The formation energy is relative to hcp Mg, fcc Pd (ferromagnetic in r²SCAN, unlike the real metal; the moments lower that metal by about 10 meV per Pd atom) and fcc Al."], "values": {"formation_energy_eV_per_atom": -0.648, "energy_above_hull_meV_per_atom": 19, "cohesive_energy_eV_per_atom": 3.78, "band_gap_eV": 0.0, "states_at_fermi_level_per_eV_per_atom": 0.28, "unenhanced_sommerfeld_coefficient_mJ_per_K2_per_mol_of_atoms": 0.65, "density_g_per_cm3": 5.28, "volume_Å3_per_atom": 16.54, "magnetic_order": "none", "dimensions_of_bonding": 3, "is_polar": false, "nearest_neighbours_Å": {"Pd–Al": 2.57, "Mg–Pd": 2.91}, "neighbours": {"Mg": "6 Pd (2 at 2.91 and 4 at 3.08 Å), 6 Al (2 at 2.99 and 4 at 3.13 Å) and 4 Mg (2 at 3.07 and 2 at 3.31 Å)", "Pd": "4 Al at 2.57 Å, 2 Pd at 2.72 Å and 6 Mg (2 at 2.91 and 4 at 3.08 Å) [icosahedron]", "Al": "4 Pd at 2.57 Å, 2 Al at 2.60 Å and 6 Mg (2 at 2.99 and 4 at 3.13 Å) [icosahedron]"}, "lowest_mixture_of_other_formulas": [{"formula": "Mg3Pd2Al", "space_group": "Fd-3m", "share_of_atoms": 0.5, "formation_energy_eV_per_atom": -0.647, "structure_is_by_analogy": true}, {"formula": "Mg2Pd2Al3", "space_group": "C2/m", "share_of_atoms": 0.292, "formation_energy_eV_per_atom": -0.603, "structure_is_from": "OQMD"}, {"formula": "Pd2Al3", "space_group": "P-3m1", "share_of_atoms": 0.208, "formation_energy_eV_per_atom": -0.804, "structure_is_from": "the Materials Project"}], "energy_above_that_mixture_meV_per_atom": 19}, "structure": {"cell": {"a": 5.194, "b": 5.447, "c": 7.015}, "sites": [["Mg", "4e", 0, 0.25, 0.6339], ["Pd", "4a", 0, 0, 0], ["Al", "4c", 0.25, 0.25, 0.25]], "relaxed_in": "r²SCAN", "before_relaxation": {"source": "a calculated one from the Alexandria database", "space_group": "Imma", "cell": {"a": 5.238, "b": 5.519, "c": 7.019}, "sites": [["Mg", "4e", 0, 0.25, 0.6335], ["Pd", "4a", 0, 0, 0], ["Al", "4c", 0.25, 0.25, 0.25]]}}, "notes_on_the_results": {"notes": ["Another structure of this formula, one built by analogy with a form of CaPdAl, in space group Pbcm, lies 21 meV per atom above the crystal.", "The relaxed crystal is itself among the listed phases, one from Alexandria.", "No lower state came from starting with parallel spins."]}, "run_times": {"relaxation_and_ground_state": ["The learned potential PET-MAD, first guess at the structure, which DFT may not use (6 atoms): 11 s on 4 vCPUs (Intel Xeon).", "r²SCAN single point, 5 runs (6 atoms): from 7 s (7×7×7 k-mesh, light settings) to 14 s (10×10×10 k-mesh) on 4 vCPUs (AMD EPYC), summing to 46 s.", "r²SCAN relaxation (6 atoms, 432 k-points, 5 steps): 9 s on 4 vCPUs (AMD EPYC).", "r²SCAN single point with band energies (6 atoms, 8×8×8 k-mesh, bands at 371 k-points): 7 s on 16 vCPUs (AMD EPYC).", "Together these used 6.3 vCPU-minutes."]}}